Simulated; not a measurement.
{"formula": "LiV3O8", "space_group": "P2_1/m", "property": "the optical frequencies, with the atoms that move in each", "method": {"name": "lattice dynamics at Γ, starting from the crystal as relaxed in r²SCAN0", "program": "our DFT code", "run_in": "r²SCAN0", "as_run": ["Our DFT code calculated the vibrations at Γ by perturbation theory in r²SCAN0, for the relaxed crystal. The force constants come from a coarser k-mesh than usual, and are corrected by the change that r²SCAN shows between the two."], "in_general": "The harmonic frequencies at the zone centre of the primitive cell are calculated in the ground state's own method and magnetic order, for a metal or an insulator. They leave out the longitudinal shift, anharmonicity and the rest of the zone, so they can't show that a crystal is stable. Against 15 or more crystals' measurements, r²SCAN's and HSE06's highest frequency was typically 2 or 3% off, more if soft. Our DFT code gives the force constants, or VASP the forces on displaced atoms, from which our own scripts take them. The scripts impose the crystal's symmetry and the acoustic sum rule, and find the modes.", "caveats": ["Those differ slightly, which adds to the error of any difference between the runs, and can by itself fail a check."]}, "notes": ["Our DFT code calculated the vibrations at Γ by perturbation theory in r²SCAN0, for the relaxed crystal. The force constants come from a coarser k-mesh than usual, and are corrected by the change that r²SCAN shows between the two."], "caution": "Some of these results are doubtful; see the notes after them.", "structure": {"cell": {"a": 6.644, "b": 3.526, "c": 11.661, "beta": 104.97}, "sites": [["Li", "2e", 0.1818, 0.25, 0.1817], ["V", "2e", 0.6961, 0.25, 0.0375], ["V", "2e", 0.731, 0.25, 0.3079], ["V", "2e", 0.8704, 0.25, 0.5816], ["O", "2e", 0.0525, 0.25, 0.4275], ["O", "2e", 0.1806, 0.25, 0.6758], ["O", "2e", 0.3927, 0.25, 0.9601], ["O", "2e", 0.5061, 0.25, 0.2219], ["O", "2e", 0.6718, 0.25, 0.4508], ["O", "2e", 0.7638, 0.25, 0.6873], ["O", "2e", 0.8208, 0.25, 0.9385], ["O", "2e", 0.8719, 0.25, 0.1723]], "relaxed_in": "r²SCAN0", "starting_structure": "a calculated one from the Materials Project"}, "values": {"lowest_optical_vibration_at_Γ_in_cm⁻¹": -23, "highest_vibration_at_Γ_without_the_longitudinal_shift_in_cm⁻¹": 1139}, "notes_on_the_results": {"notes": ["Optical vibrations at Γ in cm⁻¹, each with the element that has the largest share of its kinetic energy: 23i (97% Li), 19i (95% Li), 78 (77% V), 79 (56% O), 84 (67% V), 86 (51% V), 112 (72% V), 122 (62% V), 150 (72% V), 153 (49% O), 154 (47% O), 184 (63% V), 186 (58% Li), 187 (68% Li), 210 (48% O), 223 (65% O), 228 (87% O), 229 (55% O), 235 (57% O), 245 (68% O), 259 (83% O), 260 (91% O), 269 (84% O), 271 (72% O), 275 (66% O), 277 (78% O), 282 (69% O), 285 (77% O), 288 (85% O), 297 (68% O), 301 (74% O), 304 (77% O), 321 (59% O), 329 (71% O), 333 (91% O), 335 (86% O), 336 (91% O), 343 (55% O), 348 (51% Li), 348 (52% O), 371 (56% O), 412 (87% O), 413 (79% O), 475 (89% O), 479 (94% O), 480 (94% O), 514 (88% O), 514 (96% O), 517 (90% O), 532 (81% O), 548 (84% O), 562 (84% O), 578 (100% O), 605 (74% O), 639 (68% O), 655 (99% O), 675 (64% O), 693 (99% O), 756 (87% O), 765 (80% O), 779 (97% O), 860 (74% O), 890 (82% O), 1038 (75% O), 1055 (76% O), 1073 (75% O), 1077 (75% O), 1120 (73% O), 1139 (73% O). In a polar crystal these are the transverse frequencies.", "The lowest frequency is too near zero to tell whether the crystal would distort, since for such a vibration a real one under 48 cm⁻¹ can't be told from an imaginary one.", "With an imaginary vibration, no element's frequency in step with its copies is given, nor the root mean square of all."], "on_the_method": {"caveats": ["The lowest frequency is too near zero to tell whether the crystal would distort, since for such a vibration a real one under 48 cm⁻¹ can't be told from an imaginary one."]}}, "run_times": {"this_calculation": ["Our DFT code, r²SCAN0 DFPT Γ-point phonons with their ground state (24 atoms, 18 k-points): 39 min on 16 vCPUs (AMD EPYC).", "Our DFT code, r²SCAN DFPT Γ-point phonons with their ground state (24 atoms, 18 k-points): 6.2 min on 16 vCPUs (AMD EPYC).", "Our DFT code, r²SCAN DFPT Γ-point phonons with their ground state (24 atoms, 60 k-points): 2.3 min on 16 vCPUs (Intel Xeon).", "Together these used 13 vCPU-hours."]}}